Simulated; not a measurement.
{"formula": "KU2Se6", "space_group": "Immm", "property": "magnetic ground state among collinear orders", "method": {"name": "r²SCAN+rVV10", "program": "dft", "known_error": "On compounds of Ce, Yb and the actinides in our tests, it told rightly whether a magnet has a net moment or is an antiferromagnet in 29 of 41, and gave moments to 30 of 43 that have no magnetic order."}, "notes": ["The moments are spins alone, and a site's is that within a sphere whose radius is about 0.4 of its atom's shortest bond.", "A label such as Se1 counts that element's sites, in the structure's order.", "The values with spin–orbit coupling rest on a further run, with no atom moved and the spins started along c. All the others leave it out.", "The polarisation is averaged over about 0.1 eV.", "A partly filled 5f shell has several states in r²SCAN, and a calculation can end in one that is up to 0.1 eV per atom above the lowest, with another gap and another ranking of the magnetic orders.", "The moments on uranium are the spins alone, without the orbital moment, which opposes the spin and is usually as large or larger. The real moments on uranium, and their order, may be quite different, or they may vanish.", "r²SCAN puts the filled 5f levels of uranium too high and the empty ones too low, which can close a gap, and then makes its magnetic order and spin polarisation unreliable.", "r²SCAN+rVV10 can give a metal moments that are too large, or that the real one lacks, and can choose the wrong order."], "caution": "Some of these results are doubtful; see the notes after them.", "values": {"magnetic_order": "ferromagnetic", "kind_of_order_is_decided_in_this_method": false, "net_moment_μB_per_formula_unit": 4.14, "magnetisation_T": 0.2, "site_moments_μB": {"U": 2.01, "Se1": -0.07}, "spin_polarisation_at_fermi_level_percent": 30, "with_spin_orbit": {"sizes_of_spin_moments_μB": {"U": 1.9}, "net_spin_moment_μB_per_formula_unit": 4.08}, "without_it_on_the_same_k_points": {"sizes_of_spin_moments_μB": {"U": 2.05}, "net_spin_moment_μB_per_formula_unit": 4.33}, "list_of_orders": [{"order": "spins opposed in none of the U–U pairs at 4.08 Å, none at 4.63 Å, none at 5.52 Å and all at 7.73 Å", "energy_meV_per_magnetic_atom": -1.0}, {"order": "parallel spins", "energy_meV_per_magnetic_atom": 0}, {"order": "spins opposed in none of the U–U pairs at 4.08 Å, half at 4.63 Å, all at 5.52 Å and all at 7.73 Å", "energy_meV_per_magnetic_atom": 3.0}, {"order": "spins opposed in none of the U–U pairs at 4.08 Å, half at 4.63 Å, all at 5.52 Å and none at 7.73 Å", "energy_meV_per_magnetic_atom": 3.1}, {"order": "spins opposed in all of the U–U pairs at 4.08 Å, half at 4.63 Å, none at 5.52 Å and none at 7.73 Å", "energy_meV_per_magnetic_atom": 19.6}]}, "structure": {"cell": {"a": 4.084, "b": 5.503, "c": 21.711}, "sites": [["K", "2a", 0, 0, 0], ["U", "4j", 0.5, 0, 0.3218], ["Se", "4i", 0, 0, 0.228], ["Se", "8l", 0, 0.2447, 0.3967]], "relaxed_in": "r²SCAN+rVV10", "starting_structure": "a measured one from the Crystallography Open Database"}, "ground_state": {"method": "r²SCAN+rVV10", "program": "dft", "energy_above_hull_meV_per_atom": 0}, "notes_on_the_results": {"notes": ["By their coarse meshes of k-points, the list's energies can be several meV off.", "The magnetic order is undecided, since the lowest states are too close to rank with confidence. One of them has opposed spins and no net moment, and the values are for another.", "No state is clearly lower than this one, of those found from 12 collinear starts. The list's distances and energies, per U, are from rougher runs with fewer k-points, on the structure relaxed from parallel spins. With the two compared states relaxed and with the full k-points, the best other state lies 0.1 meV per U lower. That is so slight that parallel spins are shown by convention. The list leaves out further states, from +3.5 up.", "Spin–orbit coupling takes the ground state's density of states at the Fermi level from 0.12 to 0.16 per eV per atom."]}}